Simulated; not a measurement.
{"step": "SiH3Cl* → SiH2Cl* + H*", "covered_by": "PF3*, 2 in the cell, or 1.7 a nm²", "face": "NiSi₂(111)", "about": "Part of a network of reactions for the thermal atomic layer deposition of NiSi2 on itself. The slab was cut from the crystal at rev-vdW-DF2's lattice (a = 5.437 Å), and is 10.9 Å thick, with its lowest 50% of atoms held and Si outermost. In rev-vdW-DF2 it had the lowest surface energy of 18 endings of 9 low-index faces that aren't polar, each in its smallest cell, at chemical potentials midway between those of the film's equilibria with its two neighbouring solids. In rev-vdW-DF2's tests of this slab with Cl, CO and an adatom, a finer k-mesh than the energies' moved an energy of adsorption by up to 0.02 eV (2.5%), a wider cell (where the site was the same) by 0.009 eV (1.1%), and more held layers by 0.01 eV (1.2%), where the percentages are of those energies' mean size.", "method": "Plane-wave PAW DFT in our DFT code. rev-vdW-DF2 made the structures and vibrations, from starts that learned potentials proposed, and r²SCAN+rVV10, optB88-vdW and RPBE are single points on those structures. optB88-vdW is close kin to rev-vdW-DF2, so their agreement shows little. RPBE has no dispersion, so it binds large fragments too weakly, to the slab and to each other. A star marks what is adsorbed. Energies are electronic, with no zero-point energy unless they say so. PET-MAD ran with D3 dispersion. The slab is Ni36Si72, with its lowest 54 atoms held, in a cell of 1.15 nm² by 30 Å, with a dipole correction. Its k-mesh is 2×2 shifted for structures and 3×3 shifted for energies, which are extrapolated from a Gaussian smearing of 0.2 eV. Each energy had a search for lower electronic states. rev-vdW-DF2's also tested for a magnet, and the other methods have spin only where it found one. In a bond or a structure the slab's atoms are marked (s) and the layer's (l), and z is from the slab's highest atom under the layer alone. Atoms count as bonded within 1.22 times the sum of their covalent radii plus 0.1 Å, and hollows of different stacking aren't told apart. Wavenumbers are with the slab held still, so by the reduced mass the stretch of a bond to one of its atoms is too low, by up to about half where that atom is much the lighter. The layer is held still too, so the stretch of a heavy atom's bond to one of its light atoms can be several times too low. The layer's copies are spectators, and whatever the equation names is added to them. Every structure has that same count, which stay whole on the slab but are arranged anew, and its energy is taken against the layer alone, as its own search arranged it, which needn't be the lowest way. What is added can squeeze the spectators into the rest of a small cell, which can cost more than on a wide face at this coverage. Only a metal atom that is added, bare or in a complex, may bond to spectators, and not if one of its ligands is their like. Any other bond to one counts as another species, and so as another step. Whether such a layer would form, or last at a process's temperature, isn't tested here. Each reactant and product is at its lowest found, in a cell of its own with the whole layer. But SiH3Cl* was sought by landing the free molecule, so a lower form may lie behind a barrier. A path may pass through such a form, and the values still count from the given one.", "the_layer_alone_in_rev-vdW-DF2": {"copies_by_their_bonds": {"P to 1 Si": 2}}, "search": "The learned potential PET-MAD began 18 scans and 40 guesses with the bonds half made, tried tops in 112 further arrangements of the spectators, and refined the lowest. DFT tried 3 of its lowest paths, and a lower one may exist. Moves between sites, of the spectators too, are taken to be faster than the step.", "known_errors": ["Against 15 barriers of small molecules on Ru, Rh, Ir and NiAl, derived from measurements (three are those of functionals that match molecular beams, one of them RPBE), the mean absolute error was 0.41 eV (46% of the mean size) in rev-vdW-DF2, 0.50 (55%) in r²SCAN+rVV10, 0.35 (39%) in optB88-vdW and 0.16 (18%) in RPBE. On average rev-vdW-DF2 put the 7 from the gas 0.56 eV (77%) too low, the 5 splittings on the surface 0.29 eV (31%) too low and the 3 recombinations 0.28 eV (22%) too high. In rev-vdW-DF2, 29 differences between them of over 0.2 eV (0.87 on average) were 58% off, and 86% had the right sign. So rev-vdW-DF2 missed our pass mark (0.2 eV and 25%, with differences under 50% off and 85% right in sign). RPBE met it. Trends between faces are barely tested. No measured case had a halogen, a precursor or a large ligand, or was on Mo or a silicide.", "That check is of clean faces. Among spectators only two values were checked, water's binding among O on Ru and CO's barrier to burning among O on Rh (with 0.44 of a layer, against the measured 0.5), and the mean absolute error was 0.18 eV (20% of the mean size) in rev-vdW-DF2, 0.33 (37%) in r²SCAN+rVV10, 0.18 (21%) in optB88-vdW and 0.27 (30%) in RPBE. These are too few for a pass.", "A lower arrangement may exist. A fragment that is no step's reactant has seldom had such a start.", "Of 161 random states and tops on covered faces, a search twice as long from another seed found one lower by over 0.1 eV for 29 (18%), by 1.12 eV at most, and only a higher one for 25. It found one for 1 of the 2 that had none.", "In 14 random cases with no spin in the narrower cells, VASP's r²SCAN+rVV10 gave the saddles' heights over their two ends within 0.008 eV of this program's on average (1.0% of their mean size), and 0.04 eV at worst."], "outcome": "The top is a saddle that was converged on DFT's forces, with a negative curvature along its mode. DFT relaxations from its two sides gave the structures before and after it. Those could stop at 0.05 eV/Å, so either may be a shelf and no true minimum.", "top_above_the_reactants_eV": {"covered": {"rev-vdW-DF2": 0.65, "r²SCAN+rVV10": 0.59, "optB88-vdW": 0.75, "RPBE": 0.75, "range": "0.16 eV, 23% of their mean size (0.16 eV without RPBE)"}, "clean": {"rev-vdW-DF2": 0.52, "r²SCAN+rVV10": 0.56, "optB88-vdW": 0.57, "RPBE": 0.62}}, "top_above_the_free_molecule_eV": {"covered": {"rev-vdW-DF2": 0.33, "r²SCAN+rVV10": 0.29, "optB88-vdW": 0.33, "RPBE": 0.92, "range": "0.63 eV, 135% of their mean size (0.04 eV without RPBE)", "signs": "agree"}, "clean": {"rev-vdW-DF2": 0.23, "r²SCAN+rVV10": 0.26, "optB88-vdW": 0.21, "RPBE": 0.77}}, "top_above_the_products_eV": {"covered": {"rev-vdW-DF2": 1.52, "r²SCAN+rVV10": 1.67, "optB88-vdW": 1.59, "RPBE": 1.54, "range": "0.15 eV, 9% of their mean size (0.15 eV without RPBE)"}, "clean": {"rev-vdW-DF2": 1.27, "r²SCAN+rVV10": 1.53, "optB88-vdW": 1.3, "RPBE": 1.26}}, "reaction_energy_eV": {"covered": {"rev-vdW-DF2": -0.87, "r²SCAN+rVV10": -1.08, "optB88-vdW": -0.84, "RPBE": -0.79, "range": "0.29 eV, 32% of their mean size (0.24 eV without RPBE)", "signs": "agree"}, "clean": {"rev-vdW-DF2": -0.75, "r²SCAN+rVV10": -0.97, "optB88-vdW": -0.73, "RPBE": -0.64}}, "rise_of_the_top_from_the_clean_face_eV": {"rev-vdW-DF2": 0.1, "r²SCAN+rVV10": 0.03, "optB88-vdW": 0.12, "RPBE": 0.15, "range": "0.12 eV, of values near zero (0.09 eV without RPBE)", "signs": "too near zero to tell"}, "rates": {"about": "By transition-state theory, at kT/h over the highest in free energy of the top and the two sides, with no tunnelling, diffusion or count of equivalent paths. Where two fragments meet, a constant is per site, and is to be multiplied by both coverages. The adsorbate's atoms vibrate harmonically on a rigid slab, with imaginary modes and those under 50 cm⁻¹ raised to that, which understates the entropy of what is loosely bound. They leave out the layer's own vibrations and the entropy of its arrangements.", "°C": [200, 300, 400], "forward": {"rev-vdW-DF2_zero_point_change_to_the_top_eV": -0.09, "rev-vdW-DF2_prefactor_over_the_top_at_300_°C_per_s": "3.8e+11", "log10_rate_constant_per_s": {"rev-vdW-DF2": [5.5, 6.6, 7.4], "r²SCAN+rVV10": [6.2, 7.1, 7.8], "optB88-vdW": [4.5, 5.7, 6.6], "RPBE": [4.5, 5.7, 6.6], "range": [1.7, 1.4, 1.2], "range_without_RPBE": [1.7, 1.4, 1.2]}}, "backward": {"rev-vdW-DF2_zero_point_change_to_the_top_eV": -0.06, "rev-vdW-DF2_prefactor_over_the_top_at_300_°C_per_s": "5.7e+12", "log10_rate_constant_per_s": {"rev-vdW-DF2": [-2.8, 0.0, 1.9], "r²SCAN+rVV10": [-4.5, -1.4, 0.7], "optB88-vdW": [-3.6, -0.7, 1.4], "RPBE": [-3.0, -0.2, 1.7], "range": [1.7, 1.4, 1.2], "range_without_RPBE": [1.7, 1.4, 1.2]}}, "from_the_gas": {"about": "Of an ideal gas that is trapped at every collision, and then either leaves or takes this step, on 15 sites a nm². It assumes a free way to where the path begins, which may be a ready hole in the layer, so the real chance may be orders of magnitude lower.", "collisions_per_site_and_s_at_10_Pa": [9900.0, 9000.0, 8300.0], "log10_chance_per_collision_if_the_way_in_is_free": {"rev-vdW-DF2": [-6.5, -5.8, -5.3], "r²SCAN+rVV10": [-6.1, -5.4, -5.0], "optB88-vdW": [-6.4, -5.7, -5.2], "RPBE": [-12.7, -10.9, -9.7], "range": [6.6, 5.5, 4.7], "range_without_RPBE": [0.4, 0.4, 0.3]}}}, "in_rev-vdW-DF2": {"apart": {"SiH3Cl*": "it lies clear of the slab", "H*": "H to 1 Si", "SiH2Cl*": "Si to 1 Si"}, "along_the_path": {"before": {"eV_against_the_top_on_the_structures_mesh": -0.67, "parting_Si1–H3_Å": 1.49, "bonded": "it lies clear of the slab"}, "top": {"eV_against_the_top_on_the_structures_mesh": 0.0, "parting_Si1–H3_Å": 1.79, "bonded": "Si to 1 Si; H to 1 Si"}, "after": {"eV_against_the_top_on_the_structures_mesh": -0.81, "parting_Si1–H3_Å": 2.69, "bonded": "Si to 1 Si; H to 1 Ni and 1 Si"}}, "at_the_top": {"bonds_to_the_slab_Å": {"Si1–Si(s)": [2.47], "H3–Si(s)": [1.63]}, "own_bonds_Å": {"Si1–H2": 1.5, "Si1–H3": 1.79, "Si1–H4": 1.49, "Si1–Cl5": 2.09}, "bader_charge_e": -0.36, "bader_charges_e": {"Si1": 2.3, "H2": -0.62, "H3": -0.67, "H4": -0.63, "Cl5": -0.75}, "work_function_eV": {"the_layer_alone": 4.33, "with_it": 4.5}, "wavenumbers_cm-1": "412i 21 30 103 123 256 452 476 631 651 730 835 1486 2066 2163", "to_the_nearest_spectators_Å": ["H2–P(l) 4.23", "Cl5–F(l) 4.31"], "structure_Å": "Si1 0.00 0.00 2.20; H2 -1.23 -0.84 2.06; H3 1.53 0.42 1.36; H4 -0.28 1.38 2.68; Cl5 1.15 -1.01 3.63; Si(s) 0.91 0.01 -0.09; P(l) -4.72 -3.22 2.23; F(l) 0.74 -5.25 2.95"}}, "notes": ["In RPBE the reactant lies above the free molecule at this structure, so barriers and rates from that state mean little there."], "doubts": ["Some of these results are doubtful; see the notes after them."], "notes_on_the_results": {"doubts": ["In rev-vdW-DF2 2 of 5 starts of H* didn't stay as they were. The lowest of those bonded to a spectator, or changed or pushed off one, 0.22 eV below the given state, which may be short-lived.", "In rev-vdW-DF2 2 of 4 starts of SiH2Cl* didn't stay as they were. The lowest of those bonded to a spectator, or changed or pushed off one, 0.40 eV below the given state, which may be short-lived."]}, "run_times": ["a search for a fragment's layers with the learned potential PET-MAD (144 atoms): 3,262 s on 16 vCPUs (AMD EPYC).", "anneals by molecular dynamics, and relaxations with a learned potential, and not DFT (116 atoms): 118 s on one shared H100.", "relaxations with a learned potential, and not DFT (116 atoms): 2 s on one shared H100.", "rev-vdW-DF2 relaxation of a slab in our DFT code, 4 runs (116 atoms): 98 to 170 s each on 16 vCPUs (AMD EPYC).", "rev-vdW-DF2 single point on a slab in our DFT code, with a search for lower electronic states, 4 runs (116 to 121 atoms): 29 to 562 s each on 16 vCPUs (AMD EPYC, Intel Xeon).", "a search for a fragment's poses with the learned potential PET-MAD (113 atoms): 447 s on 16 vCPUs (AMD EPYC).", "a search for a step's saddles with the learned potential PET-MAD, 2 runs (113 to 121 atoms): 2,814 to 3,520 s each on 16 vCPUs (AMD EPYC).", "a search for a fragment's poses among spectators with the learned potential PET-MAD (121 atoms): 456 s on 16 vCPUs (Intel Xeon).", "rev-vdW-DF2 search for a saddle and its ends in our DFT code, with the learned potential PET-MAD choosing the steps (121 atoms): 2,342 s on 16 vCPUs (Intel Xeon).", "r²SCAN+rVV10 single point on a slab in our DFT code, with a search for lower electronic states, 2 runs (116 to 121 atoms): 179 to 312 s each on 16 vCPUs (AMD EPYC, Intel Xeon).", "optB88-vdW single point on a slab in our DFT code, with a search for lower electronic states, 2 runs (116 to 121 atoms): 109 to 110 s each on 16 vCPUs (Intel Xeon).", "RPBE single point on a slab in our DFT code, with a search for lower electronic states, 2 runs (116 to 121 atoms): 116 s each on 16 vCPUs (Intel Xeon).", "rev-vdW-DF2 force constants of an adsorbate by finite differences in our DFT code (121 atoms): 822 s on 16 vCPUs (Intel Xeon)."]}